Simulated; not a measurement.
{"formula": "InU3O10", "space_group": "P-1", "property": "band gap", "method": {"name": "HSE06, without phonons or spin–orbit coupling", "program": "dft", "known_error": "We have no test on such magnets, and in our tests on four magnetic dioxides of actinides HSE06 missed the measured gap by 0.3 eV on average."}, "notes": ["Whether the gap is direct is judged in the zone of the magnetic cell, which is twice as large as the crystal's primitive cell and folds its bands.", "Spin–orbit coupling, which is left out, splits a partly filled f shell, and may change this gap markedly.", "The remaining notes are on the crystal's structure and ground state.", "The ground state's moments on uranium are the spins alone, without the orbital moments that spin–orbit coupling brings. The real moments on uranium, and their order, may be quite different, or they may vanish.", "r²SCAN+U can choose the wrong magnetic order, or give one to a crystal that really has none."], "caution": "The crystal's structure or ground state is in some doubt; see the notes after the results.", "values": {"band_gap_eV": 2.74, "gap_type": "direct", "least_direct_gap_eV": 2.74, "band_gap_with_spin_orbit_eV": null, "sizes_of_the_largest_moments_within_atomic_spheres_μB": {"U": 0.85}}, "structure": {"cell": {"a": 5.646, "b": 5.654, "c": 7.712, "alpha": 70.74, "beta": 70.46, "gamma": 72.93}, "sites": [["In", "1a", 0, 0, 0], ["U", "1b", 0, 0, 0.5], ["U", "2i", 0.4693, 0.5419, 0.2381], ["O", "2i", 0.1085, 0.8962, 0.2509], ["O", "2i", 0.2378, 0.3208, 0.3537], ["O", "2i", 0.3024, 0.2393, 0.8621], ["O", "2i", 0.3089, 0.6813, 0.9599], ["O", "2i", 0.3171, 0.7041, 0.5399]], "relaxed_in": "r²SCAN+U (U = 1 eV on uranium)", "starting_structure": "a guess, made by putting other elements into another crystal's structure, and relaxing or resizing it with learned potentials"}, "ground_state": {"method": "r²SCAN+U", "program": "dft", "energy_above_hull_meV_per_atom": 0, "band_gap_eV": 1.36, "band_gap_with_spin_orbit_eV": 1.04, "magnetic_order": "antiferromagnetic", "kind_of_order_is_decided_in_this_method": false}, "notes_on_the_results": {"notes": ["HSE06 with spin–orbit coupling isn't set up here for magnets. The change that the coupling makes in r²SCAN+U would leave a gap of 2.42 eV, but what it does to this partly filled shell there needn't hold in HSE06.", "The remaining notes are on the crystal's structure and ground state.", "The magnetic order is undecided, since the lowest states are too close to rank with confidence."]}, "run_times": {"this_property": ["HSE06 single point with band energies, 2 runs (28 atoms, 20 k-points, bands at 7 k-points, spin-polarised): 13 to 18 min each on 16 vCPUs.", "PBEsol+U single point, 2 runs (28 atoms, 6 k-points, spin-polarised): 60 to 77 s each on 4 vCPUs (Intel Xeon).", "PBEsol+U search for the lowest filling of the orbitals (28 atoms, 6 k-points, spin-polarised, light settings): 3.5 min on 4 vCPUs (Intel Xeon).", "Together these used 8.6 vCPU-hours."]}}